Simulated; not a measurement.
{"formula": "Ni3Pt2Cu", "space_group": "C2/m", "property": "magnetic moments under pressure", "method": {"name": "r²SCAN, from cells of slightly less and more volume with the shape and atoms relaxed, at 0 K", "program": "dft", "known_error": "In our tests of r²SCAN on three strongly magnetic metals, the net moment's fall with pressure was within 12% of the measured one in two of them, but three times too small in YFe₂, and in 29 crystals whose d ln m/d ln V was 1 or more, another meta-GGA found no magnetic order in half, and typically differed by a factor of two in the rest."}, "notes": ["The values leave out spin–orbit coupling.", "The remaining notes are on the crystal's structure and ground state.", "r²SCAN can give a metal moments that are too large, or that the real one lacks, and can choose the wrong order."], "values": {"log_moment_slope_with_log_volume": 0.79, "hydrostatic_bulk_modulus_GPa": 216}, "structure": {"cell": {"a": 13.281, "b": 3.651, "c": 7.448, "beta": 123.99}, "sites": [["Ni", "4i", 0.0796, 0, 0.4593], ["Ni", "4i", 0.2513, 0, 0.3796], ["Ni", "4i", 0.4191, 0, 0.3058], ["Pt", "4i", 0.2452, 0, 0.8625], ["Pt", "4i", 0.4173, 0, 0.7779], ["Cu", "4i", 0.0832, 0, 0.957]], "relaxed_in": "r²SCAN", "starting_structure": "a calculated one from the Alexandria database"}, "ground_state": {"method": "r²SCAN", "program": "dft", "energy_above_hull_meV_per_atom": 45, "magnetic_order": "ferromagnetic"}, "notes_on_the_results": {"notes": ["With 2% less and more volume (steps of 0.02 in ln V), and the shape and atoms relaxed, in the same magnetic order, the pressure changes by +4.56 and −4.10 GPa, which is a bulk modulus of 216 GPa. Each 1% of volume changes a by 0.32%, b by 0.35% and c by 0.32%, and the angles too.", "The integral of the spin density's size, which is 0.60 μB per atom, changes by −1.58% when squeezed and by +1.58% when stretched, so d ln m/d ln V is 0.79. The net moment changes by −0.038 and +0.039 μB per formula unit."]}, "run_times": {"this_property": ["r²SCAN relaxation in a fixed cell, 9 runs (12 atoms, 675 k-points, spin-polarised): from 61 s (4 steps) to 2.4 min (2 steps) on 16 vCPUs, summing to 17 min."]}}